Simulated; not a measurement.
{"formula": "GdCu2ScO4", "space_group": "P-3m1", "property": "band gap", "method": {"name": "HSE06, without phonons or spin–orbit coupling", "program": "dft", "known_error": "In our tests on 80 compounds of Cu or Ag, HSE06 missed the measured gap by 0.35 eV on average, and was usually too narrow."}, "notes": ["Whether the gap is direct is judged in the zone of the magnetic cell, which is twice as large as the crystal's primitive cell and folds its bands.", "HSE06 with spin–orbit coupling isn't set up here for magnets.", "The remaining notes are on the crystal's structure and ground state.", "r²SCAN binds monovalent Cu in oxides too weakly against divalent Cu and the metal, by about 0.1 eV for each Cu atom in our test against measurement. So it makes Cu₂O unstable against CuO and Cu, though the real one is stable.", "r²SCAN can choose the wrong magnetic order, or give one to a crystal that really has none."], "structure": {"cell": {"a": 3.42, "c": 11.366}, "sites": [["Gd", "1a", 0, 0, 0], ["Cu", "2d", "1/3", "2/3", 0.2589], ["Sc", "1b", 0, 0, 0.5], ["O", "2d", "1/3", "2/3", 0.0994], ["O", "2d", "1/3", "2/3", 0.418]], "relaxed_in": "r²SCAN", "starting_structure": "a calculated one from the Open Quantum Materials Database"}, "values": {"band_gap_eV": 3.7, "gap_type": "indirect", "least_direct_gap_eV": 3.78, "band_gap_with_spin_orbit_eV": null}, "ground_state": {"method": "r²SCAN", "program": "dft", "energy_above_hull_meV_per_atom": 85, "band_gap_eV": 2.64, "magnetic_order": "antiferromagnetic"}, "run_times": {"this_property": ["HSE06 single point with band energies (16 atoms, 36 k-points, bands at 3 k-points, spin-polarised): 30 s on 16 vCPUs (AMD EPYC)."]}}